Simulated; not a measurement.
{"formula": "Ba10Bi4O3", "space_group": "I4/mmm", "property": "band gap", "method": {"name": "HSE06, without phonons or spin–orbit coupling, but for the values that name the coupling", "program": "dft", "known_error": "In our tests HSE06 closed several narrow gaps, of up to 0.3 eV, and an optical one of 0.75 eV. A zero can also be false where the real crystal has a lower symmetry."}, "notes": ["The calculation keeps the crystal's symmetry, so it could miss a gap that needs orbitals or charges to order, or atoms to pair."], "values": {"band_gap_eV": 0.0, "band_gap_with_spin_orbit_eV": 0.0}, "structure": {"cell": {"a": 5.371, "c": 39.875}, "sites": [["Ba", "4c", 0, 0.5, 0], ["Ba", "4e", 0, 0, 0.0681], ["Ba", "4e", 0, 0, 0.2129], ["Ba", "8g", 0, 0.5, 0.137], ["Bi", "4e", 0, 0, 0.3016], ["Bi", "4e", 0, 0, 0.4321], ["O", "2a", 0, 0, 0], ["O", "4e", 0, 0, 0.1371]], "relaxed_in": "r²SCAN+rVV10", "starting_structure": "a calculated one from the Alexandria database"}, "ground_state": {"method": "r²SCAN+rVV10", "program": "dft", "energy_above_hull_meV_per_atom": 20, "band_gap_eV": 0.0, "band_gap_with_spin_orbit_eV": 0.0, "magnetic_order": "none"}, "notes_on_the_results": {"notes": ["When HSE06 is made self-consistent with spin–orbit coupling, there is still no gap."]}, "run_times": {"this_property": ["HSE06 single point with band energies (17 atoms, 25 k-points, bands at 8 k-points): 4.7 min on 16 vCPUs (AMD EPYC).", "r²SCAN+SOC single point with band energies (17 atoms, 49 k-points, with a search for the band edges over many further k-points): 77 s on 16 vCPUs (AMD EPYC).", "HSE06+SOC single point with band energies (17 atoms, 25 k-points, bands at 3 k-points): 81 min on 16 vCPUs (AMD EPYC).", "r²SCAN single point (17 atoms, 25 k-points): 11 s on 4 vCPUs (AMD EPYC).", "r²SCAN single point (17 atoms, 243 k-points): 17 s on 16 vCPUs (AMD EPYC).", "r²SCAN single point with band energies (17 atoms, 81 k-points, bands at 60 k-points): 20 s on 16 vCPUs (AMD EPYC).", "Together these used 23 vCPU-hours."]}}